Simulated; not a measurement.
{"series": "Ions by the loss of nBu from MMe2(nBu), in the gas", "what_changes": "the central atom, M", "about": "These values are gathered from the members' own records, and the series may have further members that aren't given here. A pair of members is compared in the methods that have both. The methods disagree on it if two put it in opposite orders, each by more than any stated margin, and it's otherwise too close to tell if one is within that margin. Signs are counted likewise. A percentage is null where the mean size is within the margin. Agreement between methods doesn't show that they're right.", "quantities": [{"quantity": "the threshold at 0 K of dissociative attachment, with the electron on what is lost, in eV", "methods_and_checks": ["A threshold is the least energy that an electron has to bring for the parts at rest, with no barrier or resonance calculated, and a negative one means that the step gives out energy. Single points in PySCF, in a triple-zeta basis with diffuse functions (quadruple zeta for CCSD(T)), on ωB97X-D3(BJ) structures, with a shared spin–orbit shift and, unless the value is vertical, zero-point energy. A member may never have been made. Each ion has the lowest form that any start reached. Other isomers weren't searched for, and may lie lower. Thresholds of attachment aren't checked against measurements."], "members": [{"member": "e⁻ + AlMe2(nBu) → AlMe2 + nBu⁻", "ωB97M-V": 3.49, "PBE0-D3(BJ)": 3.35, "r²SCAN-D4": 3.24, "B2GP-PLYP-D3(BJ)": 3.39, "CCSD(T)": 3.36}, {"member": "e⁻ + GaMe2(nBu) → GaMe2 + nBu⁻", "ωB97M-V": 3.1, "PBE0-D3(BJ)": 3.1, "r²SCAN-D4": 3.0, "B2GP-PLYP-D3(BJ)": 3.16, "CCSD(T)": 3.13}, {"member": "e⁻ + InMe2(nBu) → InMe2 + nBu⁻", "ωB97M-V": 2.61, "PBE0-D3(BJ)": 2.58, "r²SCAN-D4": 2.43, "B2GP-PLYP-D3(BJ)": 2.63, "CCSD(T)": 2.59}, {"member": "e⁻ + SiMe2(nBu) → SiMe2 + nBu⁻", "ωB97M-V": 2.45, "PBE0-D3(BJ)": 2.83, "r²SCAN-D4": 2.82, "B2GP-PLYP-D3(BJ)": 2.67, "CCSD(T)": 2.52}], "agreement": {"margin": 0.05, "all methods": {"on_each_member's_sign": {"agree": 4, "disagree": 0}, "on_each_pair's_order": {"agree": 5, "disagree": 1}}, "PBE0-D3(BJ) against ωB97M-V": {"on_each_member's_sign": {"agree": 4, "disagree": 0}, "on_each_pair's_order": {"agree": 5, "disagree": 1}, "mean_difference": 0.0525, "mean_absolute_difference_as_percent_of_the_mean_size": 4.7, "mean_absolute_difference_in_changes_between_members_as_percent_of_their_mean_size": 44.0}, "r²SCAN-D4 against ωB97M-V": {"on_each_member's_sign": {"agree": 4, "disagree": 0}, "on_each_pair's_order": {"agree": 5, "disagree": 1}, "mean_difference": -0.04, "mean_absolute_difference_as_percent_of_the_mean_size": 7.7, "mean_absolute_difference_in_changes_between_members_as_percent_of_their_mean_size": 53.7}, "B2GP-PLYP-D3(BJ) against ωB97M-V": {"on_each_member's_sign": {"agree": 4, "disagree": 0}, "on_each_pair's_order": {"agree": 5, "disagree": 0, "too_close_to_tell": 1}, "mean_difference": 0.05, "mean_absolute_difference_as_percent_of_the_mean_size": 3.4, "mean_absolute_difference_in_changes_between_members_as_percent_of_their_mean_size": 27.7}, "CCSD(T) against ωB97M-V": {"on_each_member's_sign": {"agree": 4, "disagree": 0}, "on_each_pair's_order": {"agree": 6, "disagree": 0}, "mean_difference": -0.0125, "mean_absolute_difference_as_percent_of_the_mean_size": 2.1, "mean_absolute_difference_in_changes_between_members_as_percent_of_their_mean_size": 18.0}}}, {"quantity": "the threshold at 0 K of dissociative ionisation, in eV", "methods_and_checks": ["A threshold is the least energy that an electron has to bring for the parts at rest, with no barrier or resonance calculated, and a negative one means that the step gives out energy. Single points in PySCF, in a triple-zeta basis with diffuse functions (quadruple zeta for CCSD(T)), on ωB97X-D3(BJ) structures, with a shared spin–orbit shift and, unless the value is vertical, zero-point energy. A member may never have been made. Each ion has the lowest form that any start reached. Other isomers weren't searched for, and may lie lower. The check that follows covers only the members that are marked as within it. On 16 measured thresholds of dissociative ionisation (of halomethanes, three hydrides and three carbonyls), ωB97M-V is off by a mean of 0.25 eV (2.1%), which passes the limit of 3% that was set beforehand, as do its trends."], "members": [{"member": "e⁻ + AlMe2(nBu) → AlMe2⁺ + nBu + 2 e⁻", "ωB97M-V": 9.46, "PBE0-D3(BJ)": 9.39, "r²SCAN-D4": 9.31, "B2GP-PLYP-D3(BJ)": 9.38, "CCSD(T)": 9.54}, {"member": "e⁻ + GaMe2(nBu) → GaMe2⁺ + nBu + 2 e⁻", "ωB97M-V": 8.96, "PBE0-D3(BJ)": 8.85, "r²SCAN-D4": 8.81, "B2GP-PLYP-D3(BJ)": 8.92, "CCSD(T)": 9.1}, {"member": "e⁻ + InMe2(nBu) → InMe2⁺ + nBu + 2 e⁻", "ωB97M-V": 8.39, "PBE0-D3(BJ)": 8.23, "r²SCAN-D4": 8.14, "B2GP-PLYP-D3(BJ)": 8.3, "CCSD(T)": 8.45}, {"member": "e⁻ + SiMe2(nBu) → SiMe2⁺ + nBu + 2 e⁻", "ωB97M-V": 10.17, "PBE0-D3(BJ)": 10.23, "r²SCAN-D4": 10.11, "B2GP-PLYP-D3(BJ)": 10.2, "CCSD(T)": 10.37}], "agreement": {"margin": 0.05, "all methods": {"on_each_member's_sign": {"agree": 4, "disagree": 0}, "on_each_pair's_order": {"agree": 6, "disagree": 0}}, "PBE0-D3(BJ) against ωB97M-V": {"on_each_member's_sign": {"agree": 4, "disagree": 0}, "on_each_pair's_order": {"agree": 6, "disagree": 0}, "mean_difference": -0.07, "mean_absolute_difference_as_percent_of_the_mean_size": 1.1, "mean_absolute_difference_in_changes_between_members_as_percent_of_their_mean_size": 12.0}, "r²SCAN-D4 against ωB97M-V": {"on_each_member's_sign": {"agree": 4, "disagree": 0}, "on_each_pair's_order": {"agree": 6, "disagree": 0}, "mean_difference": -0.153, "mean_absolute_difference_as_percent_of_the_mean_size": 1.6, "mean_absolute_difference_in_changes_between_members_as_percent_of_their_mean_size": 9.8}, "B2GP-PLYP-D3(BJ) against ωB97M-V": {"on_each_member's_sign": {"agree": 4, "disagree": 0}, "on_each_pair's_order": {"agree": 6, "disagree": 0}, "mean_difference": -0.045, "mean_absolute_difference_as_percent_of_the_mean_size": 0.6, "mean_absolute_difference_in_changes_between_members_as_percent_of_their_mean_size": 6.8}, "CCSD(T) against ωB97M-V": {"on_each_member's_sign": {"agree": 4, "disagree": 0}, "on_each_pair's_order": {"agree": 6, "disagree": 0}, "mean_difference": 0.12, "mean_absolute_difference_as_percent_of_the_mean_size": 1.3, "mean_absolute_difference_in_changes_between_members_as_percent_of_their_mean_size": 8.2}}}, {"quantity": "the threshold at 0 K of dissociative attachment, with the electron on what remains, in eV", "methods_and_checks": ["A threshold is the least energy that an electron has to bring for the parts at rest, with no barrier or resonance calculated, and a negative one means that the step gives out energy. Single points in PySCF, in a triple-zeta basis with diffuse functions (quadruple zeta for CCSD(T)), on ωB97X-D3(BJ) structures, with a shared spin–orbit shift and, unless the value is vertical, zero-point energy. A member may never have been made. Each ion has the lowest form that any start reached. Other isomers weren't searched for, and may lie lower. Thresholds of attachment aren't checked against measurements."], "members": [{"member": "e⁻ + AlMe2(nBu) → AlMe2⁻ + nBu", "ωB97M-V": 2.54, "PBE0-D3(BJ)": 2.42, "r²SCAN-D4": 2.33, "B2GP-PLYP-D3(BJ)": 2.47, "CCSD(T)": 2.39}, {"member": "e⁻ + GaMe2(nBu) → GaMe2⁻ + nBu", "ωB97M-V": 2.09, "PBE0-D3(BJ)": 2.05, "r²SCAN-D4": 1.92, "B2GP-PLYP-D3(BJ)": 2.12, "CCSD(T)": 2.09}, {"member": "e⁻ + InMe2(nBu) → InMe2⁻ + nBu", "ωB97M-V": 1.35, "PBE0-D3(BJ)": 1.26, "r²SCAN-D4": 1.08, "B2GP-PLYP-D3(BJ)": 1.29, "CCSD(T)": 1.28}, {"member": "e⁻ + SiMe2(nBu) → SiMe2⁻ + nBu", "ωB97M-V": 2.1, "PBE0-D3(BJ)": 2.11, "r²SCAN-D4": 1.97, "B2GP-PLYP-D3(BJ)": 2.15, "CCSD(T)": 2.08}], "agreement": {"margin": 0.05, "all methods": {"on_each_member's_sign": {"agree": 4, "disagree": 0}, "on_each_pair's_order": {"agree": 5, "disagree": 0, "too_close_to_tell": 1}}, "PBE0-D3(BJ) against ωB97M-V": {"on_each_member's_sign": {"agree": 4, "disagree": 0}, "on_each_pair's_order": {"agree": 5, "disagree": 0, "too_close_to_tell": 1}, "mean_difference": -0.06, "mean_absolute_difference_as_percent_of_the_mean_size": 3.2, "mean_absolute_difference_in_changes_between_members_as_percent_of_their_mean_size": 12.3}, "r²SCAN-D4 against ωB97M-V": {"on_each_member's_sign": {"agree": 4, "disagree": 0}, "on_each_pair's_order": {"agree": 5, "disagree": 0, "too_close_to_tell": 1}, "mean_difference": -0.195, "mean_absolute_difference_as_percent_of_the_mean_size": 9.7, "mean_absolute_difference_in_changes_between_members_as_percent_of_their_mean_size": 12.8}, "B2GP-PLYP-D3(BJ) against ωB97M-V": {"on_each_member's_sign": {"agree": 4, "disagree": 0}, "on_each_pair's_order": {"agree": 5, "disagree": 0, "too_close_to_tell": 1}, "mean_difference": -0.0125, "mean_absolute_difference_as_percent_of_the_mean_size": 2.6, "mean_absolute_difference_in_changes_between_members_as_percent_of_their_mean_size": 12.6}, "CCSD(T) against ωB97M-V": {"on_each_member's_sign": {"agree": 4, "disagree": 0}, "on_each_pair's_order": {"agree": 5, "disagree": 0, "too_close_to_tell": 1}, "mean_difference": -0.06, "mean_absolute_difference_as_percent_of_the_mean_size": 3.0, "mean_absolute_difference_in_changes_between_members_as_percent_of_their_mean_size": 14.0}}}]}